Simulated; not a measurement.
{"formula": "SrLaAgS3", "space_group": "C2/m", "property": "orbital make-up of the electronic states", "method": {"name": "r²SCAN+rVV10, with Löwdin's projections of the states", "program": "our DFT code", "known_error": "In our tests on 61 crystals, our DFT code and VASP agreed within 0.05 eV on a centre and 1 point on a share nine times in ten, but another choice of orbitals often changes a share by 10 to 60% of itself, and typically moves a centre by 0.1 eV, or by 0.3 for an early metal's d and 0.7 for a metal's p."}, "notes": ["Our DFT code projects the states on free atoms' orbitals, made orthogonal by Löwdin's method, and our own script averages over energy, so counts and shares are approximate.", "A shell's centre is the mean energy of the middle 80% of its filled states, over all its element's atoms, and its marks are the means around their 10% and 90% points. Its count includes its share of the bonds, so a formally empty shell has one too.", "Energies are from the valence-band top, and states are counted down to −12 eV, or −17 for La 5d and S 3p. A shell may have gaps between its marks, so its centre is a mean and needn't be a level. Weight in a distant band can pull a mark far out, and the centre too.", "The shares of the highest filled and the lowest empty state are means over any states that are degenerate with them. Those within 0.3 eV can differ, since a flatter band nearby can outweigh that state.", "The rest of the states lies in shells that aren't named, such as most elements' outer s, or in no orbital, as between the atoms. Most metals' empty p shells aren't projected on, so their neighbours' counts and shares take in part of that weight.", "The empty d shell of Sr is projected on for the shares, and not for the counts.", "The d shells of Sr and La are wide enough to take in part of the neighbours' states, so their weight in the filled states can be too high.", "The f shell of La is empty in the free atom, so its count is mixed in from other states, and its weight in the filled states depends much on the projection.", "The remaining notes are on the crystal's structure and ground state.", "r²SCAN+rVV10 puts Cu's and Ag's filled d levels too high, so such a compound's gap is typically 0.6 to 1.1 eV too narrow, and can close."], "values": {"filled_shells": {"Ag 4d": {"electrons_per_atom": 9.9, "centre_eV": -3.37, "lower_mark_eV": -4.4, "upper_mark_eV": -1.5}, "La 5d": {"electrons_per_atom": 1.8, "centre_eV": null, "lower_mark_eV": null, "upper_mark_eV": -1.7}, "La 4f": {"electrons_per_atom": 0.2, "centre_eV": -1.76, "lower_mark_eV": -4.5, "upper_mark_eV": -0.7}, "S 3p": {"electrons_per_atom": 5.0, "centre_eV": -2.33, "lower_mark_eV": -4.2, "upper_mark_eV": -0.9}}, "shares_within_0.3_eV_of_the_valence_band_top_percent": {"S 3p": 62, "Ag 4d": 29, "La 5d": 3, "Sr 4d": 2, "La 4f": 1, "the rest": 3}, "shares_within_0.3_eV_of_the_conduction_band_bottom_percent": {"La 5d": 55, "Sr 4d": 28, "S 3p": 6, "La 4f": 2, "Ag 4d": 1, "the rest": 9}, "shares_of_the_highest_filled_state_percent": {"S 3p": 63, "Ag 4d": 30, "La 5d": 3, "Sr 4d": 3, "La 4f": 1, "the rest": 1}, "shares_of_the_lowest_empty_state_percent": {"La 5d": 57, "Sr 4d": 31, "S 3p": 3, "Ag 4d": 1, "the rest": 7}}, "structure": {"cell": {"a": 17.888, "b": 4.085, "c": 8.396, "beta": 104.45}, "sites": [["Ag", "4i", 0.0204, 0, 0.7096], ["Sr", "4i", 0.3707, 0, 0.9302], ["La", "4i", 0.3358, 0, 0.407], ["S", "2a", 0, 0, 0], ["S", "2d", 0, 0.5, 0.5], ["S", "4i", 0.1703, 0, 0.3518], ["S", "4i", 0.177, 0, 0.8358]], "relaxed_in": "r²SCAN+rVV10", "starting_structure": "a calculated one, made by putting other elements into a structure from the Materials Project or the Crystallography Open Database and relaxing it with the learned potential PET-OMat"}, "ground_state": {"method": "r²SCAN+rVV10", "program": "our DFT code", "energy_above_hull_meV_per_atom": 49, "magnetic_order": "none"}, "notes_on_the_results": {"notes": ["Part of La 5d lies far down, among the s bands, which pull its lower mark down to −12.1 eV, and can pull its centre too, which comes out at −3.85 eV, so neither is given as a value."]}, "run_times": {"this_property": ["Our DFT code, r²SCAN+rVV10 single point with density of states, 2 runs (12 atoms, 147 k-points, 1,372-point k-mesh for the density of states): 50 to 53 s each on 16 vCPUs (AMD EPYC).", "Of these, the runs added for the analysis of the shells (methods run: r²SCAN+rVV10) used 13 vCPU-minutes.", "Of these, the runs added for the analysis of the band edges (methods run: r²SCAN+rVV10) used 14 vCPU-minutes.", "A calculation may also rest on runs that weren't added for it."]}}